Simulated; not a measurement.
{"formula": "Y2MnS4", "space_group": "Cmc2_1", "property": "surface energy and band edges", "of": {"face": "(0 0 1)", "terminations": ["S, with Y at 0.22 Å beneath it as cut", "S, with Y at 0.68 Å beneath it as cut"]}, "method": {"name": "r²SCAN on a slab", "program": "dft"}, "notes": ["The cut breaks 12.8 Y–S (2.70 to 2.93 Å) bonds per nm², for the two new faces together.", "The slab's two sides differ, so its energy and stress are their means, and any pair of numbers is in the order of the terminations.", "The slab is bare and stoichiometric. A learned potential (PET-OMat) chose its cut.", "The remaining notes are on the crystal's structure and ground state.", "r²SCAN can choose the wrong magnetic order, or give one to a crystal that really has none."], "caution": "Some of these results are doubtful; see the notes after them.", "structure": {"cell": {"a": 3.788, "b": 12.413, "c": 12.843}, "sites": [["Y", "4a", 0, 0.1182, 0], ["Y", "4a", 0, 0.3612, 0.2033], ["Mn", "4a", 0, 0.3745, 0.8393], ["S", "4a", 0, 0.0125, 0.7906], ["S", "4a", 0, 0.2599, 0.3901], ["S", "4a", 0, 0.2909, 0.6505], ["S", "4a", 0, 0.462, 0.0171]], "relaxed_in": "r²SCAN", "starting_structure": "a calculated one from the Materials Project", "slab": {"atoms": 56, "thickness_A": 25.7, "surface_cell": {"a": 6.49, "b": 7.58, "gamma": 73.0}}}, "values": {"mean_surface_energy_J_per_m2": null, "ionisation_energy_eV": null, "electron_affinity_eV": null}, "ground_state": {"method": "r²SCAN", "program": "dft", "energy_above_hull_meV_per_atom": 37, "magnetic_order": "antiferromagnetic"}, "notes_on_the_results": {"notes": ["As cut, the slab has an electric field inside, from a polar cut or from charge that passes between its sides, and it wasn't relaxed. Another termination of this face needn't have one. Such a field tilts a slab's levels, and makes its energy depend on its thickness. So its figures are unreliable, and none is given as a value.", "The remaining notes are on the crystal's structure and ground state.", "Another structure of this formula, one built by analogy with a form of Lu₂MnS₄, in space group Fd-3m, lies 16 meV per atom below the crystal.", "Without a U, the gap in r²SCAN of a compound with moments on an open d shell can be several times too narrow."], "on_the_method": {"known_error": "None applies, since it gives no value."}}, "run_times": {"this_property": ["The learned potential PET-OMat, first guess at the structure, which DFT may not use (28 atoms): 10 s on 4 vCPUs (Intel Xeon).", "The learned potential PET-OMat, screening and relaxations of candidate slabs, 6 runs: from 17 s (at most 96 atoms) to 3.6 min (at most 96 atoms, 10 faces) on 16 vCPUs (AMD EPYC), summing to 13 min.", "r²SCAN relaxation in a fixed cell, 7 runs (spin-polarised, cell with vacuum): from 49 s (56 atoms, 6 k-points, 6 steps) to 7.8 min (252 atoms, 1 k-point, 6 steps) on 16 vCPUs, summing to 29 min.", "r²SCAN single point, 16 runs (spin-polarised): from 13 s (28 atoms, 27 k-points) to 7.2 min (168 atoms, 4 k-points, cell with vacuum) on 16 vCPUs, summing to 26 min.", "r²SCAN single point (252 atoms, 4 k-points, spin-polarised, cell with vacuum): 9.8 min on 32 vCPUs (Intel Xeon).", "r²SCAN single point with band energies, 3 runs (spin-polarised): from 8 s (28 atoms, 15 k-points, bands at 1 k-point) to 8.9 min (168 atoms, 3 k-points, bands at 11 k-points, cell with vacuum) on 16 vCPUs, summing to 16 min.", "r²SCAN single point with band energies (252 atoms, 4 k-points, bands at 14 k-points, spin-polarised, cell with vacuum): 20 min on 32 vCPUs (AMD EPYC).", "HSE06 single point with band energies (28 atoms, 15 k-points, bands at 3 k-points, spin-polarised): 85 s on 32 vCPUs (Intel Xeon).", "HSE06 single point, 3 runs (spin-polarised, cell with vacuum): from 3.8 min (56 atoms, 2 k-points) to 9.0 min (168 atoms, 1 k-point) on 16 vCPUs, summing to 20 min.", "Together these used 44 vCPU-hours.", "These runs were for 5 cuts of its faces together."]}}